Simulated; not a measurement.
{"material": "IrGa on GaSb(001)", "family": "metallic compounds on III–V and II–VI semiconductors", "design": {"semiconductor": "GaSb", "face": "(001)", "contact": "IrGa"}, "name": "IrGa on GaSb(001)", "semiconductor": "GaSb", "semiconductor_face": "(001)", "contact": "IrGa", "contact_structure": "relaxed from COD 1523837", "contact_space_group": "Pm-3m", "spin": "none, so any magnetic order is left out", "terminating_element": null, "segregated_element": null, "method": "Periodic cells of alternating semiconductor and contact, each with two interfaces and its own orientation of the contact, which takes the strain. The learned potential PET-MAD chose each cell's endings and arrangement. Our DFT code then relaxed all but the semiconductor's middle in r²SCAN (PAW, 480 eV). A barrier joins r²SCAN's Fermi level to the bulk's HSE06 band edges through the electrostatic potential in that middle, with spin–orbit coupling in the valence edge. It and the interface energy are means of the cell's two interfaces. The interface energy is against the bulk semiconductor and the strained contact, whose strain energy is the learned potential's, at the chemical potentials given, which are in the middle of any range that is left free, and against the pure element for any added atoms. That with no reservoir has each cell at the potentials that favour it least, of those that the two crystals allow. A relaxation has settled once its forces are under 0.12 eV/Å and the next step promises under 0.03 eV, or once they are under 0.35 eV/Å and two steps have gained under 0.03 eV.", "check_against_measurements": {"summary": "This method failed its comparison with measurements on such contacts. Against 47 published barriers of cleanly laid contacts on III–V crystals, nearly all pure metals and two on an antimony-covered face, it was 0.30 eV off (root mean square), and 0.19 eV too low on average. The difference between two contacts on one crystal was 0.22 eV off, which is worse than the 0.17 eV of predicting none, though the difference between two semiconductors under one metal did beat that. These compounds, the ordered alloys and interface energies are unchecked. So these values are this method's, and aren't known to be a real contact's.", "properties": {}}, "notes": ["every interface is clean and at 0 K; the search lets the outer 3 to 4 Å of each crystal mix, which for a reactive metal can take up most or all of the contact, as that may be only 11 Å thick", "the search is short and can miss the lowest arrangement, and the barriers have no image lowering or band bending", "the k-mesh is shifted to leave out the zone's centre, so states at a band's very edge aren't sampled; a negative barrier means that the Fermi level lies in the band, and its size is rough", "VASP supplied the band edges' small steps from the k-mesh to the true extrema, and the spin–orbit shift"], "caution": "Some of these results are doubtful; see the notes after them.", "electron_barrier_eV": 0.32, "hole_barrier_eV": 0.22, "hse06_band_gap_eV": 0.54, "interface_energy_J_per_m2": 0.54, "interface_energy_with_no_reservoir_J_per_m2": 0.64, "values_are": "means over the cells", "cells_without_a_result": 0, "barrier_standard_error_eV": 0.08, "barrier_standard_error_is": "from the 0.14 eV by which such a contact's cells usually scatter", "chemical_potentials_against_the_elements_eV": {"Ga": -0.23, "Sb": -0.23, "Ir": -0.62}, "cells": [{"contact_face": "(110)", "contact_strains_percent": [1.3, -4.5], "area_angstrom2": 75.2, "formula": "Ga79Ir42Sb36", "electron_barrier_eV": 0.3, "hole_barrier_eV": 0.24, "interface_energy_J_per_m2": 0.26, "rough_electron_barriers_at_the_semiconductors_upper_and_lower_faces_from_the_field_in_its_middle_eV": [0.42, 0.19], "k_mesh": [4, 4, 1], "largest_force_eV_per_angstrom": 0.104, "relaxation_settled": true, "thickest_mixed_layer_angstrom": 0.0, "contact_atoms": 84, "contact_atoms_over_3.6_angstrom_from_the_semiconductors": 62, "structure_from_the_learned_potential": {"lattice_angstrom": [[8.672, 0.0, 0.0], [0.0, 8.672, 0.0], [-2.494, -4.343, 43.852]], "species": ["Ga", "Ga", "Ga", "Ga", "Ga", "Ga", "Ir", "Ir", "Ir", "Ir", "Ir", "Ir", "Ir", "Ir", "Ir", "Ir", "Ga", "Ga", "Ga", "Ga", "Ga", "Ga", "Ir", "Ir", "Sb", "Sb", "Sb", "Sb", "Ga", "Ga", "Ga", "Ga", "Sb", "Sb", "Sb", "Sb", "Ga", "Ga", "Ga", "Ga", "Sb", "Sb", "Sb", "Sb", "Ga", "Ga", "Ga", "Ga", "Sb", "Sb", "Sb", "Sb", "Ga", "Ga", "Ga", "Ga", "Sb", "Sb", "Sb", "Sb", "Ga", "Ga", "Ga", "Ga", "Sb", "Sb", "Sb", "Sb", "Ga", "Ga", "Ga", "Ga", "Sb", "Sb", "Sb", "Sb", "Ga", "Ga", "Ga", "Ga", "Sb", "Sb", "Sb", "Sb", "Ga", "Ga", "Ga", "Ga", "Sb", "Sb", "Sb", "Sb", "Ga", "Ga", "Ga", "Ga", "Ga", "Ir", "Ir", "Ga", "Ga", "Ga", "Ga", "Ga", "Ga", "Ir", "Ir", "Ir", "Ir", "Ir", "Ir", "Ir", "Ir", "Ir", "Ir", "Ga", "Ga", "Ga", "Ga", "Ga", "Ga", "Ir", "Ga", "Ir", "Ga", "Ir", "Ga", "Ir", "Ga", "Ir", "Ga", "Ir", "Ga", "Ir", "Ga", "Ir", "Ga", "Ir", "Ga", "Ir", "Ga", "Ir", "Ga", "Ir", "Ga", "Ir", "Ga", "Ir", "Ga", "Ir", "Ga", "Ir", "Ga", "Ir", "Ga", "Ir", "Ga"], "cartesian_positions_angstrom": [[4.518, 4.341, -17.611], [0.182, 4.341, -17.611], [0.2, 1.41, -17.551], [4.536, 7.271, -17.547], [0.2, 7.271, -17.548], [4.536, 1.41, -17.55], [6.682, 2.893, -17.663], [6.681, 5.787, -17.661], [2.346, 2.893, -17.663], [2.346, 5.786, -17.662], [2.412, 8.675, -17.659], [6.748, 8.675, -17.658], [4.428, 2.884, -15.466], [4.425, 5.796, -15.462], [0.092, 2.884, -15.466], [0.089, 5.796, -15.463], [6.496, 1.442, -15.473], [2.16, 1.442, -15.474], [6.495, 7.236, -15.473], [2.159, 7.236, -15.473], [2.246, 4.339, -15.318], [6.582, 4.339, -15.318], [4.114, 8.674, -14.939], [8.45, 8.674, -14.939], [4.337, 6.788, -13.057], [4.332, 1.897, -13.06], [8.673, 6.788, -13.057], [8.668, 1.897, -13.06], [2.172, 6.586, -11.526], [6.508, 6.586, -11.526], [2.166, 2.093, -11.526], [6.502, 2.093, -11.526], [2.154, 4.339, -10.078], [6.49, 4.339, -10.078], [2.188, 8.676, -9.896], [6.524, 8.676, -9.896], [8.661, 4.338, -8.501], [4.325, 4.338, -8.501], [4.354, 8.675, -8.375], [0.018, 8.675, -8.374], [4.336, 6.479, -6.907], [4.336, 2.197, -6.907], [0.0, 6.479, -6.907], [0.0, 2.197, -6.907], [6.504, 2.168, -5.366], [6.504, 6.504, -5.366], [2.168, 2.168, -5.366], [2.168, 6.504, -5.366], [6.504, 4.336, -3.833], [6.504, 8.672, -3.833], [2.168, 4.336, -3.833], [2.168, 8.672, -3.833], [0.0, 0.0, -2.3], [0.0, 4.336, -2.3], [4.336, 0.0, -2.3], [4.336, 4.336, -2.3], [0.0, 2.168, -0.766], [0.0, 6.504, -0.766], [4.336, 2.168, -0.766], [4.336, 6.504, -0.766], [2.168, 6.504, 0.766], [2.168, 2.168, 0.766], [6.504, 6.504, 0.766], [6.504, 2.168, 0.766], [2.168, 8.672, 2.3], [2.168, 4.336, 2.3], [6.504, 8.672, 2.3], [6.504, 4.336, 2.3], [4.336, 4.336, 3.833], [4.336, 0.0, 3.833], [0.0, 4.336, 3.833], [0.0, 0.0, 3.833], [4.336, 6.504, 5.366], [4.336, 2.168, 5.366], [0.0, 6.504, 5.366], [0.0, 2.168, 5.366], [6.504, 2.145, 6.911], [6.504, 6.523, 6.912], [2.168, 2.131, 6.902], [2.168, 6.538, 6.903], [2.164, 4.334, 8.357], [6.502, 4.333, 8.399], [2.168, 8.671, 8.502], [6.503, -0.002, 8.503], [0.017, 4.331, 9.893], [4.311, 4.332, 9.89], [8.662, 8.666, 10.082], [4.343, 8.668, 10.083], [0.026, 6.397, 11.531], [4.308, 6.396, 11.529], [0.024, 2.265, 11.532], [4.307, 2.266, 11.532], [6.502, 5.92, 13.06], [6.502, 2.758, 13.06], [2.168, 6.079, 13.191], [2.164, 2.582, 13.192], [6.488, 0.004, 13.27], [6.488, 4.335, 15.052], [2.152, 4.333, 15.102], [0.094, 8.669, 15.288], [4.235, 8.668, 15.291], [4.324, 2.89, 15.332], [8.672, 2.89, 15.334], [4.324, 5.776, 15.334], [8.671, 5.776, 15.336], [6.499, 7.225, 15.341], [6.502, 1.447, 15.344], [2.166, 1.474, 15.442], [2.164, 7.19, 15.443], [4.36, 4.333, 17.558], [8.663, 4.333, 17.56], [4.365, 1.446, 17.595], [4.365, 7.221, 17.597], [8.659, 7.22, 17.6], [8.66, 1.446, 17.599], [6.512, 5.754, 17.469], [6.512, 2.915, 17.47], [2.175, 5.742, 17.492], [2.175, 2.926, 17.491], [6.513, 8.67, 17.503], [2.175, 8.67, 17.548], [2.186, 4.333, 19.73], [4.35, 2.892, 19.711], [6.521, 4.333, 19.738], [0.011, 2.891, 19.712], [2.181, 7.218, 19.73], [4.351, 5.776, 19.711], [6.516, 7.219, 19.733], [0.011, 5.776, 19.712], [2.181, 1.448, 19.728], [4.348, 8.67, 19.719], [6.516, 1.447, 19.732], [0.008, 8.67, 19.721], [0.015, 4.333, 21.88], [2.169, 2.889, 21.89], [4.351, 4.333, 21.879], [6.505, 2.886, 21.889], [-0.004, 7.224, 21.884], [2.169, 5.778, 21.891], [4.33, 7.224, 21.884], [6.505, 5.781, 21.889], [-0.004, 1.442, 21.883], [2.161, 8.67, 21.89], [4.331, 1.442, 21.883], [6.497, 8.67, 21.888], [6.502, 4.333, 24.032], [-0.034, 2.887, 24.06], [2.166, 4.333, 24.033], [4.303, 2.887, 24.06], [6.444, 7.221, 24.047], [-0.034, 5.78, 24.06], [2.108, 7.221, 24.046], [4.302, 5.78, 24.06], [6.444, 1.446, 24.046], [-0.058, 8.67, 24.054], [2.109, 1.446, 24.046], [4.278, 8.67, 24.054]]}, "structure_relaxed_in_r2scan": {"lattice_angstrom": [[8.672, 0.0, 0.0], [0.0, 8.672, 0.0], [-2.514, -4.34, 43.832]], "species": ["Ga", "Ga", "Ga", "Ga", "Ga", "Ga", "Ir", "Ir", "Ir", "Ir", "Ir", "Ir", "Ir", "Ir", "Ir", "Ir", "Ga", "Ga", "Ga", "Ga", "Ga", "Ga", "Ir", "Ir", "Sb", "Sb", "Sb", "Sb", "Ga", "Ga", "Ga", "Ga", "Sb", "Sb", "Sb", "Sb", "Ga", "Ga", "Ga", "Ga", "Sb", "Sb", "Sb", "Sb", "Ga", "Ga", "Ga", "Ga", "Sb", "Sb", "Sb", "Sb", "Ga", "Ga", "Ga", "Ga", "Sb", "Sb", "Sb", "Sb", "Ga", "Ga", "Ga", "Ga", "Sb", "Sb", "Sb", "Sb", "Ga", "Ga", "Ga", "Ga", "Sb", "Sb", "Sb", "Sb", "Ga", "Ga", "Ga", "Ga", "Sb", "Sb", "Sb", "Sb", "Ga", "Ga", "Ga", "Ga", "Sb", "Sb", "Sb", "Sb", "Ga", "Ga", "Ga", "Ga", "Ga", "Ir", "Ir", "Ga", "Ga", "Ga", "Ga", "Ga", "Ga", "Ir", "Ir", "Ir", "Ir", "Ir", "Ir", "Ir", "Ir", "Ir", "Ir", "Ga", "Ga", "Ga", "Ga", "Ga", "Ga", "Ir", "Ga", "Ir", "Ga", "Ir", "Ga", "Ir", "Ga", "Ir", "Ga", "Ir", "Ga", "Ir", "Ga", "Ir", "Ga", "Ir", "Ga", "Ir", "Ga", "Ir", "Ga", "Ir", "Ga", "Ir", "Ga", "Ir", "Ga", "Ir", "Ga", "Ir", "Ga", "Ir", "Ga", "Ir", "Ga"], "cartesian_positions_angstrom": [[4.577, 4.341, -17.625], [0.241, 4.341, -17.626], [0.25, 1.392, -17.552], [4.586, 7.289, -17.553], [0.25, 7.289, -17.552], [4.586, 1.393, -17.553], [6.739, 2.888, -17.677], [6.739, 5.793, -17.677], [2.406, 2.888, -17.679], [2.406, 5.793, -17.679], [2.463, 8.677, -17.735], [6.797, 8.677, -17.732], [4.472, 2.881, -15.497], [4.47, 5.8, -15.497], [0.137, 2.882, -15.497], [0.135, 5.8, -15.498], [6.497, 1.385, -15.476], [2.162, 1.384, -15.478], [6.497, 7.296, -15.476], [2.162, 7.296, -15.478], [2.288, 4.341, -15.338], [6.622, 4.341, -15.337], [4.152, 8.676, -14.916], [8.486, 8.676, -14.919], [4.315, 6.773, -13.077], [4.314, 1.907, -13.077], [8.649, 6.773, -13.078], [8.648, 1.907, -13.078], [2.146, 6.568, -11.544], [6.482, 6.567, -11.542], [2.145, 2.11, -11.544], [6.48, 2.11, -11.542], [2.13, 4.338, -10.066], [6.468, 4.338, -10.063], [2.184, 8.674, -9.93], [6.521, 8.674, -9.93], [8.642, 4.338, -8.497], [4.306, 4.338, -8.498], [4.349, 8.674, -8.401], [0.013, 8.674, -8.4], [4.334, 6.483, -6.91], [4.334, 2.192, -6.911], [-0.002, 6.483, -6.91], [-0.002, 2.192, -6.91], [6.504, 2.168, -5.366], [6.504, 6.504, -5.366], [2.168, 2.168, -5.366], [2.168, 6.504, -5.366], [6.504, 4.336, -3.833], [6.504, 8.672, -3.833], [2.168, 4.336, -3.833], [2.168, 8.672, -3.833], [0.0, 0.0, -2.3], [0.0, 4.336, -2.3], [4.336, 0.0, -2.3], [4.336, 4.336, -2.3], [0.0, 2.168, -0.766], [0.0, 6.504, -0.766], [4.336, 2.168, -0.766], [4.336, 6.504, -0.766], [2.168, 6.504, 0.766], [2.168, 2.168, 0.766], [6.504, 6.504, 0.766], [6.504, 2.168, 0.766], [2.168, 8.672, 2.3], [2.168, 4.336, 2.3], [6.504, 8.672, 2.3], [6.504, 4.336, 2.3], [4.336, 4.336, 3.833], [4.336, 0.0, 3.833], [0.0, 4.336, 3.833], [0.0, 0.0, 3.833], [4.336, 6.504, 5.366], [4.336, 2.168, 5.366], [0.0, 6.504, 5.366], [0.0, 2.168, 5.366], [6.504, 2.133, 6.926], [6.504, 6.54, 6.926], [2.168, 2.124, 6.904], [2.168, 6.549, 6.904], [2.168, 4.336, 8.353], [6.504, 4.337, 8.4], [2.17, 8.673, 8.523], [6.505, 0.001, 8.561], [0.025, 4.337, 9.885], [4.311, 4.336, 9.886], [8.682, 8.673, 10.134], [4.33, 8.672, 10.136], [0.031, 6.378, 11.565], [4.308, 6.379, 11.567], [0.031, 2.295, 11.565], [4.308, 2.294, 11.567], [6.506, 5.907, 13.104], [6.506, 2.77, 13.105], [2.169, 6.044, 13.194], [2.169, 2.628, 13.194], [6.501, 0.002, 13.061], [6.508, 4.338, 15.144], [2.172, 4.336, 15.156], [0.061, 8.673, 15.198], [4.275, 8.673, 15.202], [4.336, 2.883, 15.305], [8.676, 2.884, 15.305], [4.335, 5.791, 15.305], [8.676, 5.79, 15.304], [6.506, 7.239, 15.306], [6.506, 1.437, 15.306], [2.168, 1.459, 15.403], [2.167, 7.214, 15.403], [4.355, 4.337, 17.53], [8.665, 4.337, 17.53], [4.358, 1.443, 17.562], [4.357, 7.23, 17.562], [8.646, 7.23, 17.563], [8.647, 1.443, 17.563], [6.505, 5.778, 17.449], [6.505, 2.896, 17.45], [2.169, 5.77, 17.459], [2.169, 2.903, 17.46], [6.501, 8.673, 17.477], [2.165, 8.673, 17.528], [2.175, 4.336, 19.665], [4.336, 2.884, 19.67], [6.511, 4.336, 19.671], [-0.006, 2.883, 19.67], [2.158, 7.224, 19.708], [4.336, 5.79, 19.67], [6.494, 7.226, 19.728], [-0.006, 5.79, 19.67], [2.159, 1.449, 19.708], [4.329, 8.673, 19.689], [6.494, 1.447, 19.728], [-0.014, 8.673, 19.69], [0.015, 4.336, 21.808], [2.162, 2.894, 21.85], [4.352, 4.336, 21.807], [6.498, 2.894, 21.852], [-0.021, 7.227, 21.86], [2.162, 5.779, 21.85], [4.312, 7.227, 21.86], [6.498, 5.778, 21.852], [-0.021, 1.446, 21.86], [2.144, 8.672, 21.862], [4.312, 1.446, 21.86], [6.481, 8.673, 21.872], [6.532, 4.336, 23.971], [-0.011, 2.891, 24.015], [2.198, 4.337, 23.967], [4.324, 2.89, 24.016], [6.459, 7.224, 24.011], [-0.011, 5.782, 24.015], [2.125, 7.225, 24.006], [4.324, 5.783, 24.016], [6.459, 1.449, 24.011], [-0.042, 8.672, 24.035], [2.125, 1.448, 24.006], [4.293, 8.672, 24.036]]}}, {"contact_face": "(100)", "contact_strains_percent": [-4.5, -4.5], "area_angstrom2": 75.2, "formula": "Ga75Ir37Sb33", "electron_barrier_eV": 0.34, "hole_barrier_eV": 0.2, "interface_energy_J_per_m2": 0.51, "rough_electron_barriers_at_the_semiconductors_upper_and_lower_faces_from_the_field_in_its_middle_eV": [0.29, 0.39], "k_mesh": [4, 4, 1], "largest_force_eV_per_angstrom": 0.076, "relaxation_settled": true, "thickest_mixed_layer_angstrom": 0.0, "contact_atoms": 82, "contact_atoms_over_3.6_angstrom_from_the_semiconductors": 65, "structure_from_the_learned_potential": {"lattice_angstrom": [[8.672, 0.0, 0.0], [0.0, 8.672, 0.0], [-3.515, -2.9, 40.079]], "species": ["Ga", "Ga", "Ga", "Ga", "Ga", "Ga", "Ga", "Ga", "Ga", "Ir", "Ir", "Ir", "Ir", "Ir", "Ir", "Ir", "Ir", "Ir", "Ga", "Ga", "Ga", "Ga", "Ga", "Ga", "Ga", "Ga", "Ga", "Ir", "Ga", "Ga", "Sb", "Sb", "Sb", "Sb", "Ga", "Ga", "Ga", "Ga", "Sb", "Sb", "Sb", "Sb", "Ga", "Ga", "Ga", "Ga", "Sb", "Sb", "Sb", "Sb", "Ga", "Ga", "Ga", "Ga", "Sb", "Sb", "Sb", "Sb", "Ga", "Ga", "Ga", "Ga", "Sb", "Sb", "Sb", "Sb", "Ga", "Ga", "Ga", "Ga", "Sb", "Sb", "Sb", "Sb", "Ga", "Ga", "Ga", "Ga", "Sb", "Sb", "Sb", "Sb", "Ga", "Ga", "Ga", "Ga", "Sb", "Sb", "Sb", "Sb", "Sb", "Ga", "Ga", "Ga", "Ga", "Ga", "Ga", "Ga", "Ga", "Ga", "Ir", "Ir", "Ir", "Ir", "Ir", "Ir", "Ir", "Ir", "Ir", "Ga", "Ga", "Ga", "Ga", "Ga", "Ga", "Ga", "Ga", "Ga", "Ir", "Ir", "Ir", "Ir", "Ir", "Ir", "Ir", "Ir", "Ir", "Ga", "Ga", "Ga", "Ga", "Ga", "Ga", "Ga", "Ga", "Ga", "Ir", "Ir", "Ir", "Ir", "Ir", "Ir", "Ir", "Ir", "Ir"], "cartesian_positions_angstrom": [[3.953, 5.064, -16.277], [3.952, 7.968, -16.287], [3.949, 2.171, -16.289], [0.961, 5.052, -16.241], [0.962, 7.979, -16.25], [6.823, 5.054, -16.218], [6.824, 7.978, -16.226], [0.963, 2.171, -16.238], [6.821, 2.171, -16.185], [2.46, 6.512, -14.761], [2.473, 3.605, -14.72], [2.472, 0.742, -14.724], [5.36, 3.642, -14.542], [5.36, 0.704, -14.54], [5.388, 6.511, -14.548], [8.203, 6.511, -14.491], [8.247, 3.622, -14.373], [8.246, 0.724, -14.37], [3.882, 5.067, -13.057], [3.879, 7.953, -13.056], [3.922, 2.175, -13.042], [1.056, 5.062, -13.042], [1.057, 7.958, -13.04], [1.145, 2.174, -12.94], [6.786, 2.175, -12.925], [6.756, 5.07, -12.878], [6.755, 7.947, -12.876], [2.439, 6.507, -11.674], [2.614, 2.171, -10.864], [5.491, 2.171, -10.82], [6.443, 4.581, -10.124], [6.445, 8.438, -10.122], [2.182, 8.442, -9.897], [2.182, 4.574, -9.897], [8.602, 4.368, -8.5], [8.603, 8.644, -8.497], [4.354, 8.566, -8.411], [4.352, 4.438, -8.411], [4.355, 6.502, -6.802], [4.363, 2.167, -6.963], [-0.027, 6.506, -6.904], [-0.018, 2.171, -6.966], [6.504, 2.168, -5.366], [6.504, 6.504, -5.366], [2.168, 2.168, -5.366], [2.168, 6.504, -5.366], [6.504, 4.336, -3.833], [6.504, 8.672, -3.833], [2.168, 4.336, -3.833], [2.168, 8.672, -3.833], [0.0, 0.0, -2.3], [0.0, 4.336, -2.3], [4.336, 0.0, -2.3], [4.336, 4.336, -2.3], [0.0, 2.168, -0.766], [0.0, 6.504, -0.766], [4.336, 2.168, -0.766], [4.336, 6.504, -0.766], [2.168, 6.504, 0.766], [2.168, 2.168, 0.766], [6.504, 6.504, 0.766], [6.504, 2.168, 0.766], [2.168, 8.672, 2.3], [2.168, 4.336, 2.3], [6.504, 8.672, 2.3], [6.504, 4.336, 2.3], [4.336, 4.336, 3.833], [4.336, 0.0, 3.833], [0.0, 4.336, 3.833], [0.0, 0.0, 3.833], [4.336, 6.504, 5.366], [4.336, 2.168, 5.366], [0.0, 6.504, 5.366], [0.0, 2.168, 5.366], [6.496, 2.169, 6.957], [6.503, 6.501, 6.938], [2.168, 2.164, 6.85], [2.179, 6.502, 6.865], [2.135, 0.004, 8.359], [2.133, 4.326, 8.357], [6.454, 8.65, 8.54], [6.45, 4.356, 8.546], [0.024, 0.083, 9.974], [0.024, 4.253, 9.975], [4.2, 0.035, 10.032], [4.192, 4.3, 10.037], [0.833, 2.166, 11.331], [0.439, 6.504, 11.548], [3.384, 6.502, 11.602], [4.515, 2.168, 11.672], [6.251, 6.514, 11.852], [0.348, 2.172, 13.882], [6.136, 2.174, 13.91], [3.277, 2.174, 13.986], [0.399, 5.143, 14.069], [6.165, 5.113, 14.082], [6.166, 7.905, 14.087], [0.4, 7.876, 14.077], [3.307, 5.126, 14.096], [3.304, 7.892, 14.102], [7.619, 0.742, 15.442], [7.62, 3.608, 15.443], [1.83, 3.604, 15.468], [1.83, 0.746, 15.474], [4.737, 0.734, 15.576], [4.738, 3.614, 15.577], [1.841, 6.508, 15.732], [7.631, 6.507, 15.768], [4.736, 6.508, 15.771], [0.386, 2.177, 17.225], [6.206, 2.177, 17.241], [3.27, 2.175, 17.24], [0.389, 5.009, 17.303], [0.391, 8.002, 17.3], [6.197, 5.021, 17.322], [6.195, 7.991, 17.317], [3.276, 5.021, 17.308], [3.276, 7.992, 17.307], [1.836, 3.599, 18.895], [1.836, 0.744, 18.89], [1.838, 6.506, 18.926], [7.626, 3.599, 18.94], [7.627, 0.745, 18.908], [7.629, 6.506, 18.955], [4.734, 3.601, 18.901], [4.735, 0.743, 18.894], [4.733, 6.506, 18.936], [3.291, 5.051, 20.541], [3.292, 2.166, 20.552], [3.29, 7.966, 20.537], [0.405, 5.047, 20.57], [0.404, 2.17, 20.584], [0.408, 7.966, 20.557], [6.169, 5.048, 20.563], [6.168, 2.169, 20.576], [6.168, 7.966, 20.549], [1.865, 3.614, 22.199], [1.864, 0.721, 22.207], [1.864, 6.508, 22.186], [7.614, 3.612, 22.228], [7.618, 0.719, 22.178], [7.618, 6.508, 22.155], [4.72, 3.614, 22.21], [4.724, 0.716, 22.225], [4.725, 6.511, 22.205]]}, "structure_relaxed_in_r2scan": {"lattice_angstrom": [[8.672, 0.0, 0.0], [0.0, 8.672, 0.0], [-3.535, -2.906, 40.062]], "species": ["Ga", "Ga", "Ga", "Ga", "Ga", "Ga", "Ga", "Ga", "Ga", "Ir", "Ir", "Ir", "Ir", "Ir", "Ir", "Ir", "Ir", "Ir", "Ga", "Ga", "Ga", "Ga", "Ga", "Ga", "Ga", "Ga", "Ga", "Ir", "Ga", "Ga", "Sb", "Sb", "Sb", "Sb", "Ga", "Ga", "Ga", "Ga", "Sb", "Sb", "Sb", "Sb", "Ga", "Ga", "Ga", "Ga", "Sb", "Sb", "Sb", "Sb", "Ga", "Ga", "Ga", "Ga", "Sb", "Sb", "Sb", "Sb", "Ga", "Ga", "Ga", "Ga", "Sb", "Sb", "Sb", "Sb", "Ga", "Ga", "Ga", "Ga", "Sb", "Sb", "Sb", "Sb", "Ga", "Ga", "Ga", "Ga", "Sb", "Sb", "Sb", "Sb", "Ga", "Ga", "Ga", "Ga", "Sb", "Sb", "Sb", "Sb", "Sb", "Ga", "Ga", "Ga", "Ga", "Ga", "Ga", "Ga", "Ga", "Ga", "Ir", "Ir", "Ir", "Ir", "Ir", "Ir", "Ir", "Ir", "Ir", "Ga", "Ga", "Ga", "Ga", "Ga", "Ga", "Ga", "Ga", "Ga", "Ir", "Ir", "Ir", "Ir", "Ir", "Ir", "Ir", "Ir", "Ir", "Ga", "Ga", "Ga", "Ga", "Ga", "Ga", "Ga", "Ga", "Ga", "Ir", "Ir", "Ir", "Ir", "Ir", "Ir", "Ir", "Ir", "Ir"], "cartesian_positions_angstrom": [[3.948, 5.066, -16.285], [3.952, 7.965, -16.299], [3.938, 2.176, -16.31], [0.952, 5.054, -16.222], [0.95, 7.976, -16.233], [6.884, 5.055, -16.176], [6.884, 7.974, -16.191], [0.956, 2.173, -16.228], [6.884, 2.175, -16.17], [2.465, 6.516, -14.781], [2.468, 3.62, -14.774], [2.472, 0.73, -14.786], [5.359, 3.638, -14.626], [5.363, 0.713, -14.639], [5.393, 6.515, -14.556], [8.227, 6.513, -14.438], [8.252, 3.616, -14.276], [8.252, 0.726, -14.283], [3.892, 5.041, -13.098], [3.895, 7.982, -13.097], [3.922, 2.175, -13.1], [1.087, 5.055, -13.011], [1.087, 7.968, -13.01], [1.206, 2.171, -12.953], [6.734, 2.173, -12.922], [6.74, 5.066, -12.882], [6.738, 7.953, -12.879], [2.504, 6.513, -11.695], [2.671, 2.163, -10.894], [5.54, 2.163, -10.808], [6.413, 4.6, -10.122], [6.417, 8.404, -10.113], [2.189, 8.454, -9.911], [2.186, 4.557, -9.928], [8.594, 4.36, -8.524], [8.595, 8.65, -8.517], [4.34, 8.556, -8.395], [4.337, 4.453, -8.404], [4.35, 6.502, -6.79], [4.358, 2.17, -6.962], [-0.031, 6.504, -6.924], [-0.021, 2.171, -6.971], [6.504, 2.168, -5.366], [6.504, 6.504, -5.366], [2.168, 2.168, -5.366], [2.168, 6.504, -5.366], [6.504, 4.336, -3.833], [6.504, 8.672, -3.833], [2.168, 4.336, -3.833], [2.168, 8.672, -3.833], [0.0, 0.0, -2.3], [0.0, 4.336, -2.3], [4.336, 0.0, -2.3], [4.336, 4.336, -2.3], [0.0, 2.168, -0.766], [0.0, 6.504, -0.766], [4.336, 2.168, -0.766], [4.336, 6.504, -0.766], [2.168, 6.504, 0.766], [2.168, 2.168, 0.766], [6.504, 6.504, 0.766], [6.504, 2.168, 0.766], [2.168, 8.672, 2.3], [2.168, 4.336, 2.3], [6.504, 8.672, 2.3], [6.504, 4.336, 2.3], [4.336, 4.336, 3.833], [4.336, 0.0, 3.833], [0.0, 4.336, 3.833], [0.0, 0.0, 3.833], [4.336, 6.504, 5.366], [4.336, 2.168, 5.366], [0.0, 6.504, 5.366], [0.0, 2.168, 5.366], [6.492, 2.173, 6.97], [6.497, 6.507, 6.935], [2.165, 2.173, 6.851], [2.183, 6.507, 6.879], [2.128, 0.023, 8.367], [2.124, 4.323, 8.372], [6.436, 8.65, 8.535], [6.436, 4.368, 8.54], [0.007, 0.067, 9.976], [0.006, 4.283, 9.988], [4.192, 0.035, 10.05], [4.189, 4.312, 10.051], [0.799, 2.172, 11.322], [0.464, 6.523, 11.528], [3.396, 6.512, 11.599], [4.566, 2.173, 11.672], [6.267, 6.503, 11.908], [0.372, 2.164, 13.869], [6.159, 2.166, 13.918], [3.306, 2.166, 13.972], [0.428, 5.172, 14.099], [6.181, 5.125, 14.127], [6.178, 7.876, 14.13], [0.432, 7.83, 14.102], [3.319, 5.153, 14.132], [3.318, 7.86, 14.127], [7.649, 0.727, 15.428], [7.65, 3.6, 15.43], [1.848, 3.595, 15.449], [1.846, 0.74, 15.459], [4.752, 0.724, 15.574], [4.754, 3.609, 15.576], [1.856, 6.503, 15.856], [7.65, 6.499, 15.846], [4.756, 6.502, 15.839], [0.406, 2.176, 17.215], [6.232, 2.17, 17.21], [3.262, 2.168, 17.212], [0.405, 4.985, 17.33], [0.407, 8.012, 17.325], [6.219, 5.0, 17.326], [6.213, 7.998, 17.321], [3.276, 5.0, 17.322], [3.275, 8.002, 17.324], [1.845, 3.592, 18.933], [1.839, 0.746, 18.933], [1.843, 6.502, 18.993], [7.643, 3.599, 18.96], [7.641, 0.744, 18.9], [7.635, 6.501, 18.984], [4.741, 3.591, 18.847], [4.735, 0.736, 18.846], [4.739, 6.498, 18.936], [3.304, 5.035, 20.542], [3.308, 2.16, 20.553], [3.305, 7.97, 20.54], [0.416, 5.028, 20.59], [0.413, 2.174, 20.601], [0.414, 7.969, 20.57], [6.162, 5.032, 20.543], [6.161, 2.165, 20.546], [6.158, 7.97, 20.524], [1.876, 3.609, 22.242], [1.871, 0.718, 22.23], [1.872, 6.504, 22.19], [7.614, 3.612, 22.222], [7.61, 0.717, 22.127], [7.612, 6.503, 22.112], [4.732, 3.605, 22.179], [4.731, 0.708, 22.203], [4.733, 6.498, 22.171]]}}, {"contact_face": "(100)", "contact_strains_percent": [1.3, 1.3], "area_angstrom2": 37.6, "formula": "Ga32Ir15Sb14", "electron_barrier_eV": 0.31, "hole_barrier_eV": 0.23, "interface_energy_J_per_m2": 0.85, "k_mesh": [4, 4, 1], "largest_force_eV_per_angstrom": 0.081, "relaxation_settled": true, "thickest_mixed_layer_angstrom": 0.0, "contact_atoms": 33, "contact_atoms_over_3.6_angstrom_from_the_semiconductors": 22, "structure_from_the_learned_potential": {"lattice_angstrom": [[4.336, 4.336, 0.0], [-4.336, 4.336, 0.0], [-2.897, 1.092, 34.778]], "species": ["Ga", "Ga", "Ga", "Ga", "Ir", "Ir", "Ir", "Ir", "Ga", "Ga", "Ga", "Ga", "Sb", "Sb", "Ga", "Ga", "Sb", "Sb", "Ga", "Ga", "Sb", "Sb", "Ga", "Ga", "Sb", "Sb", "Ga", "Ga", "Sb", "Sb", "Ga", "Ga", "Sb", "Sb", "Ga", "Ga", "Sb", "Sb", "Ga", "Ga", "Ga", "Ga", "Ir", "Ir", "Ir", "Ga", "Ga", "Ga", "Ga", "Ir", "Ir", "Ir", "Ir", "Ga", "Ga", "Ga", "Ga", "Ir", "Ir", "Ir", "Ir"], "cartesian_positions_angstrom": [[-3.23, 5.398, -15.298], [1.106, 5.401, -15.297], [-1.131, 3.249, -15.298], [3.208, 3.249, -15.299], [1.028, 3.23, -13.761], [1.028, 7.567, -13.741], [-1.049, 5.424, -13.772], [-1.049, 1.087, -13.772], [3.171, 3.213, -12.27], [-1.159, 3.213, -12.269], [-3.195, 5.43, -12.274], [1.14, 5.424, -12.275], [2.172, 4.344, -10.01], [-2.162, 4.346, -10.012], [-4.334, 4.339, -8.456], [0.003, 4.34, -8.455], [0.001, 2.171, -6.906], [0.001, 6.508, -6.906], [-2.168, 2.168, -5.366], [2.168, 2.168, -5.366], [-2.168, 4.336, -3.833], [2.168, 4.336, -3.833], [0.0, 0.0, -2.3], [0.0, 4.336, -2.3], [0.0, 2.168, -0.766], [0.0, 6.504, -0.766], [-2.168, 2.168, 0.766], [2.168, 2.168, 0.766], [-2.168, 4.336, 2.3], [2.168, 4.336, 2.3], [0.0, 0.0, 3.833], [0.0, 4.336, 3.833], [0.0, 2.168, 5.366], [0.0, 6.504, 5.366], [-2.169, 2.168, 6.903], [2.166, 2.157, 6.899], [-2.085, 4.334, 8.477], [2.231, 4.33, 8.521], [0.142, 4.327, 10.305], [-4.03, 4.328, 10.386], [-1.858, 6.626, 10.659], [-1.859, 2.02, 10.661], [0.316, 2.145, 11.871], [0.317, 6.516, 11.873], [-1.777, 4.328, 12.117], [0.452, 4.33, 13.36], [-4.063, 4.33, 13.376], [-1.835, 6.539, 13.457], [-1.835, 2.119, 13.459], [-1.838, 4.33, 15.022], [0.337, 2.166, 14.919], [0.336, 6.497, 14.919], [2.507, 4.331, 14.937], [-1.824, 6.495, 16.46], [0.33, 4.331, 16.442], [-4.0, 4.332, 16.446], [-1.824, 2.162, 16.461], [-1.841, 4.329, 17.974], [0.347, 2.166, 17.927], [0.347, 6.499, 17.927], [2.497, 4.328, 17.968]]}, "structure_relaxed_in_r2scan": {"lattice_angstrom": [[4.336, 4.336, 0.0], [-4.336, 4.336, 0.0], [-2.835, 1.081, 34.64]], "species": ["Ga", "Ga", "Ga", "Ga", "Ir", "Ir", "Ir", "Ir", "Ga", "Ga", "Ga", "Ga", "Sb", "Sb", "Ga", "Ga", "Sb", "Sb", "Ga", "Ga", "Sb", "Sb", "Ga", "Ga", "Sb", "Sb", "Ga", "Ga", "Sb", "Sb", "Ga", "Ga", "Sb", "Sb", "Ga", "Ga", "Sb", "Sb", "Ga", "Ga", "Ga", "Ga", "Ir", "Ir", "Ir", "Ga", "Ga", "Ga", "Ga", "Ir", "Ir", "Ir", "Ir", "Ga", "Ga", "Ga", "Ga", "Ir", "Ir", "Ir", "Ir"], "cartesian_positions_angstrom": [[-3.25, 5.407, -15.244], [1.087, 5.409, -15.244], [-1.12, 3.248, -15.252], [3.22, 3.248, -15.251], [1.027, 3.236, -13.677], [1.031, 7.573, -13.689], [-1.066, 5.421, -13.737], [-1.067, 1.082, -13.737], [3.205, 3.216, -12.252], [-1.127, 3.214, -12.251], [-3.232, 5.437, -12.254], [1.103, 5.433, -12.256], [2.173, 4.34, -10.014], [-2.166, 4.335, -10.015], [-4.333, 4.337, -8.431], [0.004, 4.337, -8.434], [0.001, 2.17, -6.9], [0.001, 6.504, -6.9], [-2.168, 2.168, -5.366], [2.168, 2.168, -5.366], [-2.168, 4.336, -3.833], [2.168, 4.336, -3.833], [0.0, 0.0, -2.3], [0.0, 4.336, -2.3], [0.0, 2.168, -0.766], [0.0, 6.504, -0.766], [-2.168, 2.168, 0.766], [2.168, 2.168, 0.766], [-2.168, 4.336, 2.3], [2.168, 4.336, 2.3], [0.0, 0.0, 3.833], [0.0, 4.336, 3.833], [0.0, 2.168, 5.366], [0.0, 6.504, 5.366], [-2.174, 2.161, 6.903], [2.162, 2.176, 6.904], [-2.169, 4.337, 8.43], [2.002, 4.336, 8.52], [0.002, 4.33, 10.29], [-3.81, 4.328, 10.506], [-1.714, 6.927, 10.785], [-1.713, 1.727, 10.787], [0.466, 2.147, 11.886], [0.466, 6.508, 11.886], [-1.671, 4.326, 12.198], [0.685, 4.327, 13.235], [-4.028, 4.328, 13.351], [-1.737, 6.517, 13.473], [-1.737, 2.135, 13.474], [-1.782, 4.326, 15.053], [0.399, 2.158, 14.922], [0.397, 6.497, 14.921], [2.573, 4.327, 14.953], [-1.767, 6.494, 16.414], [0.396, 4.327, 16.367], [-3.932, 4.327, 16.391], [-1.767, 2.156, 16.414], [-1.77, 4.323, 17.975], [0.402, 2.16, 17.886], [0.401, 6.49, 17.885], [2.565, 4.324, 17.936]]}}], "notes_on_the_results": {"notes": ["at electron barriers under 0.20 eV the Fermi level is inside r²SCAN's own conduction band, whose electrons may hold the barrier up", "the search could add or remove atoms at the chemical potentials given, as if from a reservoir, and the interface energy includes what that gained; had the two crystals been their only source, with pure elements left over, the same cells would give 0.64 J/m², or less if those elements reacted in turn", "the calculated gap is 0.2 to 0.4 eV narrower than the measured one"]}, "run_times": ["structure search with the learned potential PET-MAD, 3 runs (61 to 157 atoms): 466 to 720 s each on 16 vCPUs (AMD EPYC).", "r²SCAN relaxation in our DFT code, 3 runs (61 to 157 atoms): 105 to 299 s each on 16 vCPUs (AMD EPYC, Intel Xeon).", "r²SCAN single point in our DFT code (157 atoms): 424 s on 60 vCPUs (AMD EPYC).", "r²SCAN single point in our DFT code (145 atoms): 149 s on 60 vCPUs (AMD EPYC).", "r²SCAN single point in our DFT code (61 atoms): 46 s on 16 vCPUs (AMD EPYC)."]}